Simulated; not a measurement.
{"formula": "Ti2GeN", "space_group": "R-3m", "property": "Bader charges", "method": {"name": "r²SCAN, with Bader's analysis of the density", "program": "our DFT code", "known_error": "In our tests on over 100 crystals, our DFT code's and VASP's mean charges of an element differed by 0.01 e in the median, and by about 0.3 e at most, in perchlorates, where our DFT code's match a calculation with all the electrons."}, "notes": ["A Bader charge is not an oxidation state: in a salt it's usually smaller, and in an alloy it also counts how the atoms share the space.", "Our own script averages the atoms' charges, and gives any maximum of the density on a bond between two like atoms of a non-metal or metalloid to those atoms.", "Electrons between the atoms, as in an electride, count as an atom's unless the density has a maximum there."], "structure": {"cell": {"a": 3.032, "c": 19.506}, "sites": [["Ti", "6c", 0, 0, 0.2246], ["Ge", "3a", 0, 0, 0], ["N", "3b", 0, 0, 0.5]], "relaxed_in": "r²SCAN", "starting_structure": "a calculated one from the Alexandria database"}, "values": {"mean_charges_e": {"Ti": 1.49, "Ge": -1.05, "N": -1.92}, "mean_basin_volumes_Å3": {"Ti": 9.5, "Ge": 21.3, "N": 11.5}}, "ground_state": {"method": "r²SCAN", "program": "our DFT code", "energy_above_hull_meV_per_atom": 107, "magnetic_order": "none"}, "notes_on_the_results": {"notes": ["The remaining notes are on the crystal's structure and ground state.", "Another structure of this formula, one from OQMD in space group P6_3/mmc, lies 83 meV per atom below the crystal."]}, "run_times": {"this_property": ["Our DFT code, r²SCAN single point with Bader charges (4 atoms, 4,624 k-points): 19 s on 4 vCPUs (AMD EPYC)."]}}